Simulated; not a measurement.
{"formula": "AgHg(CO3)2", "space_group": "C2/c", "property": "electric field gradients and quadrupole couplings", "method": {"name": "r²SCAN", "program": "dft", "known_error": "These runs use the DFT code's usual PAW data, as the ground state did."}, "notes": ["The gradients are for atoms at rest. Vzz is the tensor's principal value of largest size. A coupling is the size of eQVzz/h, for the isotope's tabulated quadrupole moment Q (Stone, IAEA, INDC(NDS)-0833, 2021). A site's number counts its element's sites in the structure's order.", "Spin–orbit coupling is left out, which can move the gradients at and beside Hg. In our tests it moved some heavy elements' by next to nothing, and Bi's in Bi₂Se₃ by over half.", "We haven't compared a gradient at Hg with measurement, so the known error doesn't cover it.", "The gradients are those of the magnetic state, whose order, uneven filling of the orbitals or slight distortion can give a site a gradient or an asymmetry that the structure's symmetry forbids. Where it makes a site's atoms differ, the largest is given. An NQR line leaves out the hyperfine field of that order, which would split it.", "The remaining notes are on the crystal's structure and ground state.", "r²SCAN can choose the wrong magnetic order, or give one to a crystal that really has none."], "caution": "Some of these results are doubtful; see the notes after them.", "structure": {"cell": {"a": 8.351, "b": 10.104, "c": 6.012, "beta": 106.93}, "sites": [["Ag", "4e", 0, 0.116, 0.25], ["Hg", "4e", 0, 0.6235, 0.25], ["C", "8f", 0.2482, 0.1448, 0.7437], ["O", "8f", 0.1239, 0.0805, 0.6107], ["O", "8f", 0.1309, 0.4227, 0.1263], ["O", "8f", 0.2495, 0.2283, 0.2527]], "relaxed_in": "r²SCAN", "starting_structure": "a calculated one from the Alexandria database"}, "values": {"sites": {"Ag": {"Vzz_1e21_V_per_m2": 9.01, "asymmetry": 0.16}, "Hg": {"Vzz_1e21_V_per_m2": 18.9, "asymmetry": 0.82, "Vzz_axis": "along b", "isotope": "201Hg", "quadrupole_coupling_size_MHz": 177, "highest_NQR_line_MHz": 97.8}, "C": {"Vzz_1e21_V_per_m2": 3.2, "asymmetry": 0.03}, "O1": {"Vzz_1e21_V_per_m2": 10.3, "asymmetry": 0.99, "isotope": "17O", "quadrupole_coupling_size_MHz": 6.39, "highest_NQR_line_MHz": 1.7}, "O2": {"Vzz_1e21_V_per_m2": 11.1, "asymmetry": 0.81, "isotope": "17O", "quadrupole_coupling_size_MHz": 6.87, "highest_NQR_line_MHz": 1.88}, "O3": {"Vzz_1e21_V_per_m2": -10.7, "asymmetry": 0.95, "isotope": "17O", "quadrupole_coupling_size_MHz": 6.65, "highest_NQR_line_MHz": 1.77}}}, "ground_state": {"method": "r²SCAN", "program": "dft", "energy_above_hull_meV_per_atom": 35, "magnetic_order": "antiferromagnetic"}, "notes_on_the_results": {"notes": ["Where the asymmetry is near 1, Vzz's sign and axis say little.", "The remaining notes are on the crystal's structure and ground state.", "The ground state's band edges weren't searched for again with spin–orbit coupling, so its gap with that may be too wide.", "Without a U, the gap in r²SCAN of a compound with moments on an open d shell can be several times too narrow."]}, "run_times": {"this_property": ["r²SCAN single point with electric field gradients (40 atoms, 80 k-points, spin-polarised): 92 s on 16 vCPUs (Intel Xeon)."]}}